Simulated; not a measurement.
{"formula": "Ti5CuSb2", "space_group": "I4/mcm", "property": "shifts of the vibrations at Γ with pressure", "method": {"name": "harmonic modes at Γ, from force constants by displacements in r²SCAN, in cells with 2% less and more volume, with the shape and atoms relaxed, in the same magnetic order", "program": "The DFT code, with our own scripts for the modes and their slopes", "known_error": "In our only test on a metal, Sb, the slope was nearly twice the measured one, while in 14 insulators without moments, half of 62 measured slopes, all under 10 cm⁻¹ per GPa, were met within 0.4."}, "notes": ["A Grüneisen parameter is −d ln ν/d ln V, and a slope is that times the frequency over the bulk modulus, both at zero pressure and 0 K.", "In our tests, two codes' Grüneisen parameters differed by up to 0.15 for lines above 170 cm⁻¹, and mostly by up to 0.4 for those from 90 to 150, and none under 90 was compared. For a line near 90 cm⁻¹ that pressure softens fast, they were −5.9 and −4.4.", "In our tests on 20 non-magnetic metals in r²SCAN, 1.5 times the k-points along each axis changed the highest line's Grüneisen parameter by 3% or less in 18, and by 10 and 14% in the other two.", "The k-points can move a metal's low modes far: in our tests a denser mesh raised one by half in one metal, and made a large imaginary one real in another.", "The values leave out spin–orbit coupling."], "caution": "Some of these results are doubtful; see the notes after them.", "structure": {"cell": {"a": 10.418, "c": 5.123}, "sites": [["Ti", "4b", 0, 0.5, 0.25], ["Ti", "16k", 0.0735, 0.2135, 0], ["Cu", "4a", 0, 0, 0.25], ["Sb", "8h", 0.1641, 0.6641, 0]], "relaxed_in": "r²SCAN", "starting_structure": "a calculated one from the Materials Project"}, "values": {"highest_mode_slope_cm-1_per_GPa": 4.5, "highest_mode_gruneisen_parameter": 1.55, "least_gruneisen_parameter_of_modes_from_50_cm-1": -0.5, "modes": [{"frequency_cm-1": 76, "symmetry": "B1g", "allowed_in": "Raman", "gruneisen_parameter": -0.5, "slope_cm-1_per_GPa": -0.3, "kinetic_energy_and_motion": "Sb 68%, Ti 32%"}, {"frequency_cm-1": 86, "symmetry": "Eg", "allowed_in": "Raman", "gruneisen_parameter": 0.8, "slope_cm-1_per_GPa": 0.6, "kinetic_energy_and_motion": "Sb 65%, Ti 30%"}, {"frequency_cm-1": 92, "symmetry": "Eu", "allowed_in": "infrared", "gruneisen_parameter": 1.6, "slope_cm-1_per_GPa": 1.2, "kinetic_energy_and_motion": "Ti 46%, Cu 32%, Sb 22%"}, {"frequency_cm-1": 98, "symmetry": "B1u", "allowed_in": "neither Raman nor infrared", "gruneisen_parameter": 2.1, "slope_cm-1_per_GPa": 1.7, "kinetic_energy_and_motion": "Sb 85%, Ti 15%"}, {"frequency_cm-1": 125, "symmetry": "A2u", "allowed_in": "infrared", "gruneisen_parameter": 2.1, "slope_cm-1_per_GPa": 2.2, "kinetic_energy_and_motion": "Cu 46%, Sb 37%, Ti 18%"}, {"frequency_cm-1": 139, "symmetry": "Eu", "allowed_in": "infrared", "gruneisen_parameter": 1.5, "slope_cm-1_per_GPa": 1.7, "kinetic_energy_and_motion": "Sb 75%, Ti 16%"}, {"frequency_cm-1": 139, "symmetry": "Eg", "allowed_in": "Raman", "gruneisen_parameter": 2.2, "slope_cm-1_per_GPa": 2.5, "kinetic_energy_and_motion": "Cu 72%, Ti 16%"}, {"frequency_cm-1": 142, "symmetry": "A2g", "allowed_in": "neither Raman nor infrared", "gruneisen_parameter": 2.4, "slope_cm-1_per_GPa": 2.8, "kinetic_energy_and_motion": "Ti 61%, Cu 20%, Sb 19%"}, {"frequency_cm-1": 145, "symmetry": "B2g", "allowed_in": "Raman", "gruneisen_parameter": 2.2, "slope_cm-1_per_GPa": 2.6, "kinetic_energy_and_motion": "Ti 63%, Sb 37%"}, {"frequency_cm-1": 148, "symmetry": "Eg", "allowed_in": "Raman", "gruneisen_parameter": 2.2, "slope_cm-1_per_GPa": 2.8, "kinetic_energy_and_motion": "Ti 91%; stretches Ti–Sb"}, {"frequency_cm-1": 152, "symmetry": "A1g", "allowed_in": "Raman", "gruneisen_parameter": 1.0, "slope_cm-1_per_GPa": 1.3, "kinetic_energy_and_motion": "Sb 79%, Ti 21%"}, {"frequency_cm-1": 154, "symmetry": "A2g", "allowed_in": "neither Raman nor infrared", "gruneisen_parameter": 1.3, "slope_cm-1_per_GPa": 1.7, "kinetic_energy_and_motion": "Sb 77%, Ti 19%"}, {"frequency_cm-1": 156, "symmetry": "B2u", "allowed_in": "neither Raman nor infrared", "gruneisen_parameter": 2.3, "slope_cm-1_per_GPa": 2.9, "kinetic_energy_and_motion": "Ti 100%"}, {"frequency_cm-1": 161, "symmetry": "B1g", "allowed_in": "Raman", "gruneisen_parameter": 1.3, "slope_cm-1_per_GPa": 1.8, "kinetic_energy_and_motion": "Ti 89%"}, {"frequency_cm-1": 168, "symmetry": "Eu", "allowed_in": "infrared", "gruneisen_parameter": 2.4, "slope_cm-1_per_GPa": 3.3, "kinetic_energy_and_motion": "Ti 100%"}, {"frequency_cm-1": 179, "symmetry": "B2g", "allowed_in": "Raman", "gruneisen_parameter": 1.79, "slope_cm-1_per_GPa": 2.6, "kinetic_energy_and_motion": "Ti 53%, Sb 47%"}, {"frequency_cm-1": 181, "symmetry": "A2u", "allowed_in": "infrared", "gruneisen_parameter": 1.55, "slope_cm-1_per_GPa": 2.3, "kinetic_energy_and_motion": "Ti 48%, Cu 41%"}, {"frequency_cm-1": 181, "symmetry": "B1u", "allowed_in": "neither Raman nor infrared", "gruneisen_parameter": 3.48, "slope_cm-1_per_GPa": 5.2, "kinetic_energy_and_motion": "Ti 85%, Sb 15%; stretches Ti–Sb"}, {"frequency_cm-1": 197, "symmetry": "A1g", "allowed_in": "Raman", "gruneisen_parameter": 1.61, "slope_cm-1_per_GPa": 2.6, "kinetic_energy_and_motion": "Ti 100%"}, {"frequency_cm-1": 203, "symmetry": "A1u", "allowed_in": "neither Raman nor infrared", "gruneisen_parameter": 2.99, "slope_cm-1_per_GPa": 5.0, "kinetic_energy_and_motion": "Ti 100%"}, {"frequency_cm-1": 207, "symmetry": "Eg", "allowed_in": "Raman", "gruneisen_parameter": 2.52, "slope_cm-1_per_GPa": 4.3, "kinetic_energy_and_motion": "Ti 70%, Cu 23%; stretches Ti–Sb"}, {"frequency_cm-1": 210, "symmetry": "A2u", "allowed_in": "infrared", "gruneisen_parameter": 1.14, "slope_cm-1_per_GPa": 2.0, "kinetic_energy_and_motion": "Ti 91%"}, {"frequency_cm-1": 212, "symmetry": "Eu", "allowed_in": "infrared", "gruneisen_parameter": 1.93, "slope_cm-1_per_GPa": 3.4, "kinetic_energy_and_motion": "Ti 52%, Cu 45%"}, {"frequency_cm-1": 239, "symmetry": "A2g", "allowed_in": "neither Raman nor infrared", "gruneisen_parameter": 2.3, "slope_cm-1_per_GPa": 4.5, "kinetic_energy_and_motion": "Cu 75%, Ti 25%"}, {"frequency_cm-1": 245, "symmetry": "B2g", "allowed_in": "Raman", "gruneisen_parameter": 1.82, "slope_cm-1_per_GPa": 3.7, "kinetic_energy_and_motion": "Ti 90%; stretches Ti–Sb"}, {"frequency_cm-1": 246, "symmetry": "Eu", "allowed_in": "infrared", "gruneisen_parameter": 1.87, "slope_cm-1_per_GPa": 3.8, "kinetic_energy_and_motion": "Ti 90%; stretches Ti–Sb"}, {"frequency_cm-1": 253, "symmetry": "Eu", "allowed_in": "infrared", "gruneisen_parameter": 1.82, "slope_cm-1_per_GPa": 3.8, "kinetic_energy_and_motion": "Ti 84%, Sb 16%; stretches Ti–Sb"}, {"frequency_cm-1": 254, "symmetry": "A2g", "allowed_in": "neither Raman nor infrared", "gruneisen_parameter": 1.48, "slope_cm-1_per_GPa": 3.1, "kinetic_energy_and_motion": "Ti 95%; stretches Ti–Sb"}, {"frequency_cm-1": 259, "symmetry": "Eg", "allowed_in": "Raman", "gruneisen_parameter": 1.57, "slope_cm-1_per_GPa": 3.4, "kinetic_energy_and_motion": "Ti 94%; stretches Ti–Sb"}, {"frequency_cm-1": 278, "symmetry": "Eu", "allowed_in": "infrared", "gruneisen_parameter": 1.6, "slope_cm-1_per_GPa": 3.7, "kinetic_energy_and_motion": "Ti 69%, Sb 30%; stretches Ti–Sb"}, {"frequency_cm-1": 283, "symmetry": "B1g", "allowed_in": "Raman", "gruneisen_parameter": 1.57, "slope_cm-1_per_GPa": 3.7, "kinetic_energy_and_motion": "Ti 79%, Sb 21%; stretches Ti–Sb"}, {"frequency_cm-1": 285, "symmetry": "A1g", "allowed_in": "Raman", "gruneisen_parameter": 1.57, "slope_cm-1_per_GPa": 3.7, "kinetic_energy_and_motion": "Ti 79%, Sb 21%; stretches Ti–Sb"}, {"frequency_cm-1": 346, "symmetry": "B2g", "allowed_in": "Raman", "gruneisen_parameter": 1.55, "slope_cm-1_per_GPa": 4.5, "kinetic_energy_and_motion": "Ti 95%"}], "bulk_modulus_GPa": 121, "percent_change_of_axes_for_1_percent_of_volume": {"a": 0.29, "c": 0.41}}, "ground_state": {"method": "r²SCAN", "program": "dft", "energy_above_hull_meV_per_atom": 17, "magnetic_order": "antiferromagnetic"}, "notes_on_the_results": {"notes": ["If it's really a metal, free electrons largely hide the infrared lines.", "A separate calculation of its harmonic spectrum, by frozen waves, found no imaginary mode at its own wavevectors.", "The remaining notes are on the crystal's structure and ground state.", "DFT often gives a metal weak moments that the real one lacks, so this one's may not be real."]}, "run_times": {"this_property": ["r²SCAN relaxation in a fixed cell, 7 runs (32 atoms, 160 k-points, spin-polarised): from 85 s (1 step) to 3.3 min (4 steps) on 16 vCPUs (AMD EPYC), summing to 15 min.", "r²SCAN finite-difference Γ-point phonons with their ground state, 3 runs (32 atoms, 160 k-points, spin-polarised): 2.2 to 2.6 h each on 16 vCPUs (AMD EPYC), summing to 7.2 h.", "Together these used 119 vCPU-hours."]}}